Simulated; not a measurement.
{"formula": "MnFe2(PO4)2·2H2O", "space_group": "P-1", "property": "effective masses", "method": {"name": "r²SCAN+U without spin–orbit coupling or phonons, as the bare bands' conductivity masses, averaged over each edge's carriers at 300 K", "program": "The DFT code and BoltzTraP2 26.3.1"}, "notes": ["A carrier's mass is the harmonic mean over directions.", "The distance to the next band is the least at one k-point, among the states within 0.1 eV of the edge.", "The moments are held in their order, which a real crystal may have lost at 300 K. Another order, even of nearly the same energy, can halve or double a heavy mass.", "Values are capped at 50 mₑ. A heavier mass is only rough, and the interpolation's noise can make it far too light.", "These masses can depend strongly on the U, and with the same U two codes differed by a quarter in one of our tests. Real carriers in such a crystal may hop as small polarons, which are left out.", "The remaining notes are on the crystal's structure and ground state.", "In our tests on oxides, the gap in r²SCAN with a U missed measured ones by 0.5 eV on average, and was about as often too wide as too narrow.", "r²SCAN+U can choose the wrong magnetic order, or give one to a crystal that really has none."], "caution": "Some of these results are doubtful; see the notes after them.", "structure": {"cell": {"a": 5.475, "b": 5.63, "c": 6.249, "alpha": 99.87, "beta": 94.83, "gamma": 109.43}, "sites": [["Mn", "1a", 0, 0, 0], ["Fe", "2i", 0.3902, 0.728, 0.7693], ["H", "2i", 0.0355, 0.8074, 0.5454], ["H", "2i", 0.2653, 0.0776, 0.6259], ["P", "2i", 0.2547, 0.6257, 0.2451], ["O", "2i", 0.0212, 0.4163, 0.7009], ["O", "2i", 0.1326, 0.9399, 0.6788], ["O", "2i", 0.2836, 0.3724, 0.1281], ["O", "2i", 0.3145, 0.8277, 0.0929], ["O", "2i", 0.4631, 0.7346, 0.4526]], "relaxed_in": "r²SCAN+U (U = 1.7 eV on Mn and 2.5 eV on Fe)", "starting_structure": "a calculated one from the Open Quantum Materials Database"}, "values": {"electron_mass_mₑ": 17, "electron_masses_by_direction_mₑ": {"at 12° from c": 9.8, "at 17° from a": 13, "normal to the ac plane": "over 50"}, "electron_density_of_states_mass_mₑ": 10, "effective_density_of_conduction_states_at_300_K_per_cm3": 8.5e+20, "distance_to_the_next_conduction_band_of_its_spin_eV": 0.0, "hole_mass_mₑ": "over 50", "hole_masses_by_direction_mₑ": {"at 8° from a": 23, "at 16° from c": "over 50", "at 16° from the normal to the ac plane": "over 50"}, "hole_density_of_states_mass_mₑ": 20, "effective_density_of_valence_states_at_300_K_per_cm3": 2.2e+21, "distance_to_the_next_valence_band_of_its_spin_eV": 0.0}, "ground_state": {"method": "r²SCAN+U", "program": "dft", "energy_above_hull_meV_per_atom": 25, "magnetic_order": "antiferromagnetic"}, "notes_on_the_results": {"notes": ["Electrons: 9.78 mₑ at 12° from c, 13.3 at 17° from a and over 600 normal to the ac plane, with a harmonic mean of 16.8. Their density-of-states mass, with all bands and valleys, is 10.4 mₑ. At the edge's own wavevector, the next band of its spin lies 0.10 eV higher. Among the states within 0.1 eV of the edge, that vertical distance falls to zero.", "Holes: 23.0 mₑ at 8° from a, 100 at 16° from c and 210 at 16° from the normal to the ac plane, with a harmonic mean of 52. Their density-of-states mass, with all bands and valleys, is 19.8 mₑ. At the edge's own wavevector, the next band of its spin lies 0.06 eV lower. Among the states within 0.1 eV of the edge, that vertical distance falls to zero.", "The magnetic cell is twice as large as the crystal's primitive cell. That folds the bands, so the next band can be the same one, brought from another wavevector."], "on_the_method": {"known_error": "We have no test on magnets or on bands as narrow as its electrons' and holes', whose masses depend strongly on the functional and the U, and whose real carriers often hop as small polarons."}}, "run_times": {"this_property": ["r²SCAN+U single point with band energies, 4 runs (38 atoms, 120 k-points, spin-polarised): from 70 s (bands at 104 k-points) to 2.3 min (bands at 320 k-points) on 16 vCPUs (Intel Xeon), summing to 7.1 min.", "BoltzTraP2, band interpolation and Boltzmann transport (38 atoms, 14 bands, 149 irreducible k-points): 6 s on 4 vCPUs (Intel Xeon).", "Together these used 1.9 vCPU-hours."]}}